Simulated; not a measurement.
{"step": "cyclo[CH(SiCl2)CHCHCHCH]* → (Cp)* + SiCl2*", "abbreviations": {"Cp": "cyclopentadienyl, C5H5"}, "face": "δ-Ni₂Si(100)", "about": "Part of a network of reactions for the thermal atomic layer deposition of Ni2Si on itself. The slab was cut from the crystal at rev-vdW-DF2's lattice (a = 5.016, b = 3.715, c = 7.040 Å), and is 6.9 Å thick, with its lowest 44% of atoms held and Ni outermost. In rev-vdW-DF2 it had the lowest surface energy, by only 1 to 3%, of 57 endings of 9 low-index faces that aren't polar, each in its smallest cell, at chemical potentials midway between those of the film's equilibria with its two neighbouring solids. In rev-vdW-DF2's tests of this slab with Cl, CO and an adatom, a finer k-mesh than the energies' moved an energy of adsorption by up to 0.007 eV (0.5%), a wider cell (where the site was the same) by 0.009 eV (0.7%), and more held layers by 0.07 eV (5.0%), where the percentages are of those energies' mean size. The film is taken to be this form of the crystal, though it may grow in another, or be amorphous.", "method": "Plane-wave PAW DFT in our DFT code. rev-vdW-DF2 made the structures and vibrations, from starts that learned potentials proposed, and r²SCAN+rVV10, optB88-vdW and RPBE are single points on those structures. optB88-vdW is close kin to rev-vdW-DF2, so their agreement shows little, and RPBE has no dispersion, so it binds large fragments too weakly. A star marks what is adsorbed. Each fragment is alone in its cell on a clean face, where a film that grows is crowded and rough. Energies are electronic, with no zero-point energy unless they say so. The slab is Ni48Si24, with its lowest 32 atoms held, in a cell of 1.05 nm² by 22.5 Å, with a dipole correction. Its k-mesh is 2×2 shifted for structures and 3×3 for energies, which are extrapolated from a Gaussian smearing of 0.2 eV. Each energy had a search for lower electronic states. rev-vdW-DF2's also tested for a magnet, and the other methods have spin only where it found one. Wavenumbers are with the slab held still, so by the reduced mass the stretch of a bond to one of its atoms is too low, by up to about half where that atom is much the lighter. Reactants and products are each at their lowest found, and apart, from runs that aren't among those timed here. Atoms count as bonded within 1.22 times the sum of their covalent radii plus 0.1 Å, and hollows of different stacking aren't told apart.", "search": "The learned potential PET-MAD began 18 scans and 40 guesses with the bonds half made, and refined the lowest, which it also tried at 24 other places. Another learned potential climbed from 32 copies of the lowest tops. DFT tried 3 of the lowest paths, and a lower one may exist. Moves between sites and conformers are taken to be faster than the step. One calculator jumped between all these structures, which is the likely cause of any warning on its trajectory's energy.", "known_errors": ["Against 15 barriers of small molecules on Ru, Rh, Ir and NiAl, derived from measurements (three are those of functionals that match molecular beams, one of them RPBE), the mean absolute error was 0.41 eV (46% of the mean size) in rev-vdW-DF2, 0.50 (55%) in r²SCAN+rVV10, 0.35 (39%) in optB88-vdW and 0.16 (18%) in RPBE. On average rev-vdW-DF2 put the 7 from the gas 0.56 eV (77%) too low, the 5 splittings on the surface 0.29 eV (31%) too low and the 3 recombinations 0.28 eV (22%) too high. In rev-vdW-DF2, 29 differences between them of over 0.2 eV (0.87 on average) were 58% off, and 86% had the right sign. So rev-vdW-DF2 missed our pass mark (0.2 eV and 25%, with differences under 50% off and 85% right in sign). RPBE met it. Trends between faces are barely tested. No measured case had a halogen, a precursor or a large ligand, or was on Mo or a silicide.", "A random 162 steps were searched again on PET-MAD alone, about three times as hard and from another seed. In rev-vdW-DF2 its top was over 0.1 eV lower (about 14% of a typical barrier) in 24, and that much higher in 11. Only 10 of the lower ones were converged saddles that lead to the products, and those were at most 0.5 eV lower.", "As a test of the program alone, VASP made r²SCAN+rVV10 single points on the same structures for 1099 steps of smaller fragments without spin. Its barriers differed from our DFT code's by a mean 0.004 eV (0.6% of their mean size), and by at most 0.03."], "outcome": "The top is a saddle that was converged on DFT's forces, with a negative curvature along its mode. DFT relaxations from its two sides gave the structures before and after it. Those could stop at 0.05 eV/Å, so either may be a shelf and no true minimum.", "top_above_the_reactants_eV": {"rev-vdW-DF2": 1.32, "r²SCAN+rVV10": 1.43, "optB88-vdW": 1.23, "RPBE": 1.13, "range": "0.30 eV, 23% of their mean size (0.20 eV without RPBE)"}, "reaction_energy_eV": {"rev-vdW-DF2": 0.27, "r²SCAN+rVV10": 0.26, "optB88-vdW": 0.37, "RPBE": 0.26, "range": "0.11 eV, 38% of their mean size (0.11 eV without RPBE)", "signs": "agree"}, "rates": {"about": "By transition-state theory, at kT/h over the highest in free energy of the top and the two sides, with no tunnelling, diffusion or count of equivalent paths. Where two fragments meet, a constant is per site, and is to be multiplied by both coverages. The adsorbate's atoms vibrate harmonically on a rigid slab, with imaginary modes and those under 50 cm⁻¹ raised to that, which understates the entropy of what is loosely bound.", "°C": [200, 300, 400], "forward": {"rev-vdW-DF2_zero_point_change_to_the_top_eV": -0.05, "rev-vdW-DF2_prefactor_over_the_top_at_300_°C_per_s": "1.7e+14", "log10_rate_constant_per_s": {"rev-vdW-DF2": [0.6, 3.1, 4.8], "r²SCAN+rVV10": [-0.6, 2.1, 3.9], "optB88-vdW": [1.5, 3.8, 5.4], "RPBE": [2.6, 4.7, 6.2], "range": [3.2, 2.6, 2.3], "range_without_RPBE": [2.1, 1.7, 1.5]}}, "backward": {"rev-vdW-DF2_zero_point_change_to_the_top_eV": 0.03, "rev-vdW-DF2_prefactor_over_the_top_at_300_°C_per_s": "1.2e+13", "log10_rate_constant_per_s": {"rev-vdW-DF2": [1.6, 3.6, 5.0], "r²SCAN+rVV10": [0.2, 2.5, 4.1], "optB88-vdW": [3.5, 5.2, 6.4], "RPBE": [3.5, 5.2, 6.4], "range": [3.3, 2.7, 2.3], "range_without_RPBE": [3.3, 2.7, 2.3]}}}, "in_rev-vdW-DF2": {"apart": {"cyclo[CH(SiCl2)CHCHCHCH]*": "Si to 2 Ni and 1 Si; Cl to 1 Ni; C to 1 Ni (×4)", "(Cp)*": "C to 1 Ni (×5)", "SiCl2*": "Si to 3 Ni; Cl to 1 Ni"}, "along_the_path": {"before": {"eV_against_the_top_on_the_structures_mesh": -1.31, "parting_Si2–C4_Å": 1.91, "bonded": "Si to 2 Ni and 1 Si; Cl to 1 Ni; C to 1 Ni (×4)"}, "top": {"eV_against_the_top_on_the_structures_mesh": 0.0, "parting_Si2–C4_Å": 3.2, "bonded": "Si to 2 Ni and 1 Si; Cl to 1 Ni; C to 1 Ni (×2)"}, "after": {"eV_against_the_top_on_the_structures_mesh": -0.69, "parting_Si2–C4_Å": 4.35, "bonded": "Si to 2 Ni and 1 Si; Cl to 2 Ni; C to 1 Ni (×3)"}}, "at_the_top": {"bonds_to_the_slab_Å": {"Si2–Ni(s)": [2.14, 2.46], "Si2–Si(s)": [2.65], "Cl3–Ni(s)": [2.38], "C8–Ni(s)": [2.07], "C10–Ni(s)": [2.1]}, "own_bonds_Å": {"Cl1–Si2": 2.08, "Si2–Cl3": 2.18, "C4–C6": 1.42, "C6–C8": 1.42, "C8–C10": 1.48, "C4–C12": 1.4, "C10–C12": 1.43}, "bader_charge_e": -0.19, "bader_charges_e": {"Cl1": -0.72, "Si2": 1.43, "Cl3": -0.67, "C4": -0.05, "C6": -0.05, "C8": -0.15, "C10": -0.14, "C12": -0.05}, "work_function_eV": {"clean": 4.95, "with_it": 4.76}, "d_band_centre_of_the_bonded_atoms_when_clean_eV": -1.48, "largest_move_of_a_slab_atom_Å": 0.41, "wavenumbers_cm-1": "65i 35 54 59 71 92 108 114 133 164 214 228 327 398 521 580 590 698 730 762 786 805 816 875 945 996 1036 1047 1083 1229 1293 1317 1390 1414 3053 3071 3100 3120 3136", "structure_Å": "Cl1 0.00 0.00 2.81; Si2 -1.55 0.08 1.42; Cl3 -3.01 -1.22 2.39; C4 -3.66 2.08 2.74; H5 -2.85 1.55 3.25; C6 -4.99 1.62 2.59; H7 -5.37 0.66 2.94; C8 -5.77 2.64 1.99; H9 -6.84 2.77 2.17; C10 -4.85 3.78 1.74; H11 -5.20 4.82 1.72; C12 -3.57 3.39 2.23; H13 -2.68 4.02 2.25; Si(s) -1.12 -1.21 -0.86; Ni(s) -1.63 1.05 -0.49; Ni(s) -3.38 -0.86 0.07; Ni(s) -6.02 1.77 0.13; Ni(s) -4.31 3.61 -0.28"}}, "run_times": ["a search for a fragment's poses with the learned potential PET-MAD (85 atoms): 616 s on 16 vCPUs (AMD EPYC).", "a search for a step's saddles with the learned potential PET-MAD (85 atoms): 1,286 s on 16 vCPUs (AMD EPYC).", "rev-vdW-DF2 search for a saddle and its ends in our DFT code, with the learned potential PET-MAD choosing the steps, 2 runs (85 atoms): 728 to 1,106 s each on 16 vCPUs (AMD EPYC).", "rev-vdW-DF2 relaxation of a slab in our DFT code (72 atoms): 23 s on 16 vCPUs (AMD EPYC).", "rev-vdW-DF2 single point on a slab in our DFT code, with a search for lower electronic states, 3 runs (72 to 85 atoms): 21 to 209 s each on 16 vCPUs (AMD EPYC).", "r²SCAN+rVV10 single point on a slab in our DFT code, with a search for lower electronic states, 2 runs (72 to 85 atoms): 89 to 289 s each on 16 vCPUs (AMD EPYC, Intel Xeon).", "optB88-vdW single point on a slab in our DFT code, with a search for lower electronic states, 2 runs (72 to 85 atoms): 32 to 40 s each on 16 vCPUs (AMD EPYC).", "RPBE single point on a slab in our DFT code, with a search for lower electronic states, 2 runs (72 to 85 atoms): 26 to 59 s each on 16 vCPUs (AMD EPYC, Intel Xeon).", "searches for saddles and their ends with a learned potential, and not DFT (85 atoms): 27 s on one shared H100.", "rev-vdW-DF2 force constants of an adsorbate by finite differences in our DFT code, 3 runs (85 atoms): 284 to 834 s each on 16 vCPUs (AMD EPYC, Intel Xeon)."]}